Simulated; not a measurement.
{"formula": "PbZr2O2", "space_group": "I4/mmm", "property": "plasma frequency and Fermi velocity", "method": {"name": "r²SCAN", "program": "The DFT code and BoltzTraP2 26.3.1", "known_error": "In our tests on 28 metals, its plasma frequencies missed the measured ones by 13% in the median and were mostly too high, most of all in the magnets Fe and FeSn, at 1.7 and 2.6 times the measured."}, "notes": ["BoltzTraP2 interpolated the bands from 244 irreducible k-points. The sums over the Fermi surface are at 300 K, without spin–orbit coupling. The plasma frequency is Drude's, unscreened. All electrons are taken to have one mean free path λ, which isn't calculated. Correlations that make electrons heavier are left out."], "structure": {"cell": {"a": 3.691, "c": 11.971}, "sites": [["Pb", "2a", 0, 0, 0], ["Zr", "4e", 0, 0, 0.3458], ["O", "4d", 0, 0.5, 0.25]], "relaxed_in": "r²SCAN", "starting_structure": "a calculated one from the Alexandria database"}, "values": {"plasma_frequency_eV": 4.06, "rms_fermi_velocity_1e5_m_per_s": 4.63, "resistivity_times_mean_free_path_1e-16_ohm_m2": 15.3, "lowest_plasma_frequency_eV": 1.48, "highest_plasma_frequency_eV": 4.86, "resistivity_times_mean_free_path_along_best_axis_1e-16_ohm_m2": 10.8, "resistivity_times_mean_free_path_along_worst_axis_1e-16_ohm_m2": 86.2}, "ground_state": {"method": "r²SCAN", "program": "dft", "energy_above_hull_meV_per_atom": 106, "magnetic_order": "none"}, "notes_on_the_results": {"notes": ["The plasma frequency is 4.86 eV in the ab plane and 1.48 along c, with a root mean square of 4.06. On their own k-mesh, these sums have 0.48 states per eV and atom at the Fermi level.", "The resistivity times λ is 10.8 × 10⁻¹⁶ Ω m² in the ab plane and 86.2 along c, with a harmonic mean of 15.3."]}, "run_times": {"this_property": ["r²SCAN single point with band energies, 3 runs (5 atoms, 512 k-points): from 7 s (bands at 100 k-points) to 14 s (bands at 320 k-points) on 4 vCPUs (AMD EPYC), summing to 30 s.", "BoltzTraP2, band interpolation and Boltzmann transport, 2 runs (5 atoms, 3 bands): 5 s (244 irreducible k-points) and 6 s (100 irreducible k-points) on 4 vCPUs (AMD EPYC).", "Together these used 2.7 vCPU-minutes."]}}